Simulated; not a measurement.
{"formula": "CaAg(SeO4)2", "space_group": "C2/m", "property": "a calculation that gave no result", "of": {"calculation": "magnetocrystalline anisotropy", "settings": {"functional": "r2SCAN", "self-consistent": false}}, "method": {"name": "magnetocrystalline anisotropy, for the crystal as relaxed in r²SCAN", "program": "dft"}, "notes": ["The remaining notes are on the crystal's structure and ground state.", "r²SCAN can choose the wrong magnetic order, or give one to a crystal that really has none."], "caution": "The crystal's structure or ground state is in some doubt; see the notes after the results.", "structure": {"cell": {"a": 8.411, "b": 5.752, "c": 7.362, "beta": 94.75}, "sites": [["Ag", "2a", 0, 0, 0], ["Ca", "2c", 0, 0, 0.5], ["Se", "4i", 0.3591, 0, 0.2421], ["O", "4i", 0.25, 0, 0.0441], ["O", "4i", 0.2587, 0, 0.4216], ["O", "8j", 0.0273, 0.2648, 0.7505]], "relaxed_in": "r²SCAN", "starting_structure": "a calculated one, made by putting other elements into a structure from the Materials Project or the Crystallography Open Database and relaxing it with the learned potential PET-OMat"}, "ground_state": {"method": "r²SCAN", "program": "dft", "energy_above_hull_meV_per_atom": 34, "magnetic_order": "antiferromagnetic"}, "notes_on_the_results": {"notes": ["The anisotropy is not settled, since second variation couldn't be solved, and self-consistent runs alone aren't made for an order of so low a symmetry. The finest k-mesh has 54 points, with a smearing of 0.05 eV.", "The remaining notes are on the crystal's structure and ground state.", "Without a U, the gap in r²SCAN of a compound with moments on an open d shell can be several times too narrow."]}, "run_times": {"this_calculation": ["r²SCAN single point with force-theorem magnetic anisotropy, stopped by an error (24 atoms, 54 k-points, spin-polarised): 62 s on 16 vCPUs (AMD EPYC).", "r²SCAN single point (24 atoms, 54 k-points, spin-polarised): 29 s on 16 vCPUs (AMD EPYC).", "pymatgen, Ewald sums of magnetic dipoles: 1 s on 4 vCPUs (Intel Xeon).", "Together these used 24 vCPU-minutes."]}}